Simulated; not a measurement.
{"material": "amorphous SiO₂/largely crystalline HfO₂ with an oxide layer of 75% Sc and 25% Mo", "family": "dipole layers between amorphous silica and largely crystalline hafnia", "design": {"dopant": "Sc", "codopant": "Mo", "share": 25}, "added_cations_1e14_per_cm2": {"Mo": 1.81, "Sc": 5.44}, "method": "Learned potentials made this structure. NEP89 quenched the two films, and PET-MAD relaxed them, and then, with every mass set to 25 u, melted the middle of the stack at 5000 K, held it at 3200 K for 4.5 ps, cooled it to 1400 K in 9 ps and then to 100 K, and relaxed it. r²SCAN at 500 eV (PAW, Γ point, dipole correction) then relaxed it for up to 12 steps, towards 0.12 eV/Å. Atoms tagged 0 stayed where the potentials put them, and those tagged 2 moved as one body. The undoped stacks' and crystalline oxides' values were calculated beforehand in the DFT code, with the same PAW files. A threshold shift is the vacuum step of a blank, which is the same stack with a layer of HfO₂, less this stack's.", "check_against_measurements": "This method missed its check: for six elements, differences between mean shifts were 0.32 V off, where 0.25 was allowed and predicting no change gives 0.44. That supports a large change's direction, and not its size. The other quantities are unchecked. No measured shift was compared for Mo. Measured with Sc alone, in other stacks: −0.05 V for a whole film of its oxide, with fixed charge taken out (Adachi et al., ECS Transactions 11(4), 157, 2007).", "limits": "There is no silicon channel, gate metal or fixed charge, and the layer was put at the interface by hand. The potentials have no explicit long-range electrostatics. PET-MAD's energies favour large dipoles more than r²SCAN's do, so it probably exaggerates differences between layers. The slab's free faces can set its gap. The melt's height is fixed by an assumed volume for each oxide, which the added thickness mostly repeats.", "note": "This is one small glass. Its step scatters from glass to glass by 0.6 to 1.2 V, depending on the layer, so only the mean of many is a prediction. A state's shares are as the DFT code divides it among the atoms, and another division would give other shares.", "zero_of_the_shifts": "The blank only adds HfO₂ to HfO₂, which should shift nothing, yet its vacuum step lies 0.26 ± 0.05 V from that of the stack with no layer, for an unknown cause. So the zero of these shifts is unsure by about that much, and those from the blank were mostly more negative than the measured ones. This layer's mean shift is negative from the blank and positive from the stack with no layer, so the calculation doesn't show which way it moves a threshold.", "threshold_shift_of_all_cells_V": {"mean": -0.052, "standard_error": 0.078, "cells": 125, "mean_from_the_stack_with_no_layer": 0.204}, "r2SCAN": {"vacuum_step_hafnia_less_silica_eV": -0.519, "slab_gap_eV": 1.736, "highest_filled_state_shares": {"O": 0.94, "Si": 0.0, "Hf": 0.06, "Sc": 0.0, "Mo": 0.0}, "lowest_empty_state_shares": {"O": 0.37, "Si": 0.03, "Hf": 0.0, "Sc": 0.0, "Mo": 0.59}, "threshold_shift_V": -0.488, "largest_force_left_eV_per_angstrom": 0.201, "dopants": {"Mo": {"effective_coordination_number": 4.28, "oxygen_bond_angstrom": 1.798, "share_of_its_oxygens_on_Si": 0.44, "share_of_its_oxygens_on_Hf": 0.0}, "Sc": {"effective_coordination_number": 5.02, "oxygen_bond_angstrom": 2.103, "share_of_its_oxygens_on_Si": 0.45, "share_of_its_oxygens_on_Hf": 0.48}}, "Si_O_Si_bridges": 40, "oxygens_on_one_Si": 16, "O_O_bonds": 0}, "structure_from_the_learned_potentials": {"cell_angstrom": [10.5, 10.5, 29.0], "elements": "O Si O Si O O O O O O Si O Si O O O O Si O Si O O O Si O O Si O O O O Si Si Si O O Si O Si O O O O O O O Si Si Si O Si O Si Si O Si O O O O Si O Si Si O O O O O O Si O O Hf O O Hf Hf Hf Hf O Hf O O Hf O Hf Hf Hf Hf O Hf O O O Hf O O Hf Hf O O O O O O O O O O O Hf Hf O O O O O Hf O Hf Hf O Hf Hf O O O Hf O O O O O O O Hf O O O O O O O Sc O O O O O O O O Mo O Sc O O O Sc Sc O Mo Sc O Sc O", "tags": "01110011101001001010010001100110000011100011000111010000011110111111101121121222211212222111122112211222212212121121222121121112222112111112121111111111111111111111111", "positions_angstrom": [[3.092, 1.121, 7.552], [10.5, 6.477, 12.119], [5.201, 6.545, 9.799], [5.482, 8.11, 10.316], [2.183, 6.984, 5.761], [3.866, 6.94, 7.802], [1.772, 2.409, 9.239], [10.443, 6.979, 10.564], [2.063, 9.044, 11.905], [9.058, 6.115, 8.47], [2.845, 9.838, 10.775], [5.565, 9.463, 7.394], [1.804, 0.98, 8.518], [0.51, 4.662, 9.518], [3.583, 2.873, 5.738], [0.832, 9.074, 6.4], [9.794, 2.473, 10.167], [8.568, 6.41, 6.96], [1.902, 10.218, 9.503], [7.041, 9.083, 7.956], [3.903, 4.361, 8.035], [10.082, 7.627, 13.193], [1.005, 6.893, 8.073], [4.42, 4.039, 6.521], [9.868, 6.897, 6.071], [5.887, 8.413, 11.917], [6.733, 2.365, 12.076], [9.535, 0.22, 5.392], [8.294, 2.97, 8.021], [5.588, 0.634, 15.453], [4.138, 9.044, 10.178], [8.001, 0.454, 5.924], [0.483, 0.132, 6.126], [3.167, 1.306, 5.947], [6.786, 10.088, 5.186], [8.024, 4.979, 6.337], [2.963, 5.777, 11.755], [5.896, 7.03, 14.063], [8.181, 4.947, 11.815], [7.524, 7.674, 7.202], [7.779, 2.079, 5.746], [0.487, 0.898, 7.573], [6.77, 8.758, 9.519], [8.0, 6.949, 15.444], [7.997, 10.326, 7.454], [5.934, 3.531, 6.728], [3.774, 6.914, 6.157], [8.328, 2.981, 9.673], [0.737, 3.206, 10.166], [3.92, 6.918, 12.294], [7.532, 3.424, 6.67], [3.56, 4.385, 12.287], [3.947, 5.738, 8.908], [5.308, 9.598, 5.797], [4.627, 8.132, 5.446], [0.841, 7.464, 6.549], [4.285, 0.281, 5.38], [7.28, 2.055, 10.552], [5.113, 2.455, 11.992], [7.745, 9.645, 14.586], [7.033, 0.658, 14.72], [4.343, 5.45, 5.693], [0.021, 6.168, 9.163], [4.894, 7.879, 13.126], [8.058, 4.478, 10.252], [1.574, 6.198, 12.492], [9.776, 5.01, 12.228], [2.866, 5.655, 10.128], [7.05, 1.25, 13.199], [1.712, 0.873, 5.315], [9.257, 6.64, 16.55], [7.408, 3.749, 12.629], [3.769, 2.99, 21.807], [6.593, 4.493, 18.552], [0.986, 10.444, 14.207], [8.97, 8.237, 23.761], [1.465, 8.112, 17.635], [10.267, 2.986, 23.39], [2.355, 8.238, 22.289], [5.019, 2.986, 23.391], [6.49, 9.986, 21.999], [6.52, 8.254, 18.392], [8.023, 9.957, 18.046], [9.019, 6.485, 21.804], [9.323, 10.061, 19.768], [8.97, 1.239, 23.761], [10.266, 6.485, 23.389], [10.268, 9.985, 23.39], [7.604, 1.236, 22.286], [1.345, 4.757, 18.487], [2.681, 8.196, 20.207], [3.85, 2.872, 19.671], [3.998, 8.898, 14.002], [9.019, 9.985, 21.804], [3.721, 8.239, 23.765], [5.97, 6.16, 15.918], [5.362, 2.792, 17.943], [3.72, 4.743, 23.765], [2.354, 4.739, 22.29], [3.972, 6.482, 19.689], [2.214, 8.424, 15.784], [0.911, 4.736, 23.812], [3.72, 1.239, 23.764], [8.97, 4.738, 23.762], [1.242, 6.488, 22.0], [2.567, 4.706, 20.148], [9.02, 2.986, 21.803], [6.163, 8.235, 23.809], [10.345, 1.212, 19.724], [6.492, 2.986, 22.001], [10.432, 3.377, 17.919], [5.018, 9.985, 23.39], [9.432, 2.968, 19.688], [7.924, 8.213, 20.119], [6.162, 1.236, 23.812], [7.914, 4.865, 20.028], [1.241, 2.986, 22.002], [1.241, 9.988, 22.001], [7.605, 4.736, 22.286], [0.144, 6.349, 17.961], [2.354, 1.238, 22.29], [9.384, 6.63, 19.672], [0.244, 0.171, 16.888], [7.604, 8.237, 22.286], [3.831, 9.962, 19.682], [10.45, 4.809, 20.008], [5.414, 10.058, 18.137], [3.769, 9.988, 21.806], [5.018, 6.486, 23.39], [6.49, 6.486, 21.999], [3.77, 6.489, 21.805], [2.923, 1.112, 16.148], [8.241, 6.836, 17.935], [0.912, 8.237, 23.813], [7.808, 1.122, 20.166], [2.683, 1.207, 20.135], [6.576, 1.172, 18.562], [5.044, 4.592, 19.87], [10.471, 8.479, 19.294], [0.912, 1.236, 23.814], [5.165, 1.267, 19.951], [6.162, 4.735, 23.812], [5.15, 8.186, 19.82], [7.159, 4.622, 16.591], [1.755, 8.536, 13.764], [10.057, 8.114, 16.38], [2.826, 3.399, 17.887], [0.404, 2.506, 15.364], [7.696, 6.419, 12.134], [3.023, 2.244, 13.876], [9.728, 5.198, 15.967], [7.95, 2.816, 18.262], [5.581, 8.13, 16.518], [3.253, 2.526, 12.223], [1.512, 3.05, 11.61], [4.069, 3.03, 16.34], [4.54, 4.784, 15.723], [8.158, 1.37, 15.723], [2.651, 6.471, 18.121], [7.936, 7.722, 13.596], [8.961, 9.866, 16.234], [3.19, 0.846, 11.42], [1.212, 0.993, 15.622], [9.039, 3.42, 16.409], [5.664, 6.294, 18.141], [4.194, 9.56, 16.126], [2.89, 9.53, 17.955]]}, "structure_after_r2SCAN": {"cell_angstrom": [10.5, 10.5, 29.0], "elements": "O Si O Si O O O O O O Si O Si O O O O Si O Si O O O Si O O Si O O O O Si Si Si O O Si O Si O O O O O O O Si Si Si O Si O Si Si O Si O O O O Si O Si Si O O O O O O Si O O Hf O O Hf Hf Hf Hf O Hf O O Hf O Hf Hf Hf Hf O Hf O O O Hf O O Hf Hf O O O O O O O O O O O Hf Hf O O O O O Hf O Hf Hf O Hf Hf O O O Hf O O O O O O O Hf O O O O O O O Sc O O O O O O O O Mo O Sc O O O Sc Sc O Mo Sc O Sc O", "tags": "01110011101001001010010001100110000011100011000111010000011110111111101121121222211212222111122112211222212212121121222121121112222112111112121111111111111111111111111", "positions_angstrom": [[3.092, 1.121, 7.552], [10.418, 6.269, 12.053], [5.192, 6.504, 9.787], [5.461, 8.076, 10.27], [2.183, 6.984, 5.761], [3.866, 6.94, 7.802], [1.826, 2.392, 9.26], [10.438, 6.867, 10.544], [1.96, 8.976, 11.899], [9.058, 6.115, 8.47], [2.77, 9.765, 10.788], [5.565, 9.463, 7.394], [1.804, 0.98, 8.518], [0.504, 4.595, 9.449], [3.583, 2.873, 5.738], [0.832, 9.074, 6.4], [9.843, 2.385, 10.134], [8.568, 6.41, 6.96], [1.89, 10.192, 9.479], [7.041, 9.083, 7.956], [3.903, 4.361, 8.035], [9.985, 7.424, 13.096], [1.005, 6.893, 8.073], [4.42, 4.039, 6.521], [9.868, 6.897, 6.071], [5.922, 8.262, 11.848], [6.677, 2.219, 11.897], [9.535, 0.22, 5.392], [8.294, 2.97, 8.021], [5.926, 0.726, 15.532], [4.102, 8.995, 10.21], [8.001, 0.454, 5.924], [0.483, 0.132, 6.126], [3.167, 1.306, 5.947], [6.786, 10.088, 5.186], [8.024, 4.979, 6.337], [2.918, 5.708, 11.713], [5.825, 6.665, 13.758], [8.116, 4.781, 11.693], [7.524, 7.674, 7.202], [7.779, 2.079, 5.746], [0.487, 0.898, 7.573], [6.748, 8.752, 9.505], [7.998, 6.607, 15.024], [7.997, 10.326, 7.454], [5.934, 3.531, 6.728], [3.774, 6.914, 6.157], [8.366, 2.838, 9.629], [0.755, 3.17, 10.166], [3.715, 6.965, 12.264], [7.532, 3.424, 6.67], [3.628, 4.355, 12.181], [3.947, 5.738, 8.908], [5.308, 9.598, 5.797], [4.627, 8.132, 5.446], [0.841, 7.464, 6.549], [4.285, 0.281, 5.38], [7.342, 1.859, 10.445], [5.096, 2.417, 11.587], [7.67, 9.422, 14.333], [7.173, 0.506, 14.504], [4.343, 5.45, 5.693], [0.03, 6.112, 9.128], [4.886, 7.747, 13.029], [8.023, 4.324, 10.148], [1.492, 6.003, 12.454], [9.703, 4.807, 12.139], [2.824, 5.657, 10.083], [6.864, 1.077, 13.007], [1.712, 0.873, 5.315], [9.282, 6.257, 16.021], [7.316, 3.601, 12.503], [3.885, 2.417, 21.312], [6.732, 3.94, 18.106], [0.567, 9.905, 14.29], [9.086, 7.663, 23.267], [1.662, 7.502, 17.469], [10.382, 2.412, 22.895], [2.471, 7.665, 21.794], [5.134, 2.413, 22.897], [6.606, 9.413, 21.505], [6.658, 7.741, 17.947], [8.145, 9.444, 17.487], [9.135, 5.912, 21.309], [9.422, 9.565, 19.262], [9.085, 0.665, 23.267], [10.382, 5.912, 22.895], [10.384, 9.412, 22.896], [7.719, 0.662, 21.791], [1.517, 4.178, 18.037], [2.745, 7.583, 19.629], [3.99, 2.326, 19.193], [4.259, 8.926, 13.876], [9.134, 9.411, 21.31], [3.836, 7.665, 23.27], [6.012, 5.634, 15.53], [5.489, 2.332, 17.578], [3.836, 4.169, 23.271], [2.47, 4.166, 21.795], [4.17, 5.9, 19.22], [2.347, 7.865, 15.48], [1.027, 4.163, 23.317], [3.836, 0.666, 23.27], [9.086, 4.164, 23.268], [1.357, 5.914, 21.506], [2.726, 4.13, 19.67], [9.136, 2.413, 21.309], [6.279, 7.662, 23.315], [10.464, 0.696, 19.385], [6.608, 2.412, 21.506], [10.549, 2.876, 17.447], [5.134, 9.412, 22.896], [9.556, 2.436, 19.217], [8.042, 7.666, 19.633], [6.278, 0.662, 23.318], [8.07, 4.294, 19.556], [1.357, 2.413, 21.508], [1.357, 9.415, 21.507], [7.72, 4.162, 21.792], [0.403, 5.821, 17.672], [2.469, 0.664, 21.796], [9.544, 6.064, 19.214], [0.244, -0.049, 16.826], [7.719, 7.663, 21.792], [3.993, 9.459, 19.232], [10.61, 4.208, 19.579], [5.508, 9.502, 17.678], [3.885, 9.414, 21.312], [5.133, 5.912, 22.895], [6.606, 5.912, 21.505], [3.886, 5.916, 21.311], [3.018, 0.51, 15.677], [8.421, 6.322, 17.475], [1.028, 7.663, 23.319], [7.889, 0.54, 19.632], [2.817, 0.664, 19.668], [6.672, 0.646, 17.977], [5.211, 4.056, 19.457], [10.586, 7.958, 18.893], [1.028, 0.662, 23.319], [5.289, 0.706, 19.43], [6.278, 4.162, 23.317], [5.274, 7.648, 19.37], [7.32, 4.153, 16.13], [1.528, 8.14, 13.655], [10.186, 7.658, 16.001], [2.956, 2.77, 17.404], [0.678, 2.139, 15.002], [7.679, 6.284, 11.835], [3.338, 2.201, 13.779], [9.874, 4.861, 15.502], [8.081, 2.286, 17.762], [5.556, 7.562, 16.166], [3.311, 2.479, 12.112], [1.529, 3.045, 11.611], [4.306, 2.405, 15.867], [4.683, 4.217, 15.326], [8.531, 1.112, 15.189], [2.906, 5.859, 17.628], [7.775, 7.564, 13.297], [9.247, 9.459, 15.729], [3.121, 0.764, 11.443], [1.239, 0.593, 15.49], [9.16, 3.037, 15.964], [5.848, 5.751, 17.724], [4.163, 9.016, 15.901], [2.924, 9.112, 17.585]]}, "run_times": ["melt and quench of 2 cells with the learned potential PET-MAD, 64 runs (167 atoms): 2,486 to 5,265 s each on 4 vCPUs (AMD EPYC, Intel Xeon).", "r²SCAN relaxation, 127 runs (167 atoms): 100 to 968 s each on 16 vCPUs (AMD EPYC, Intel Xeon).", "HSE06 single point, 4 runs (167 atoms): 435 to 449 s each on 16 vCPUs (AMD EPYC)."]}